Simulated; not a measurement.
{"formula": "MnTaO4", "space_group": "P2/c", "property": "altermagnetism and spin splitting", "method": {"name": "r²SCAN+U (U = 1.7 eV on Mn)", "program": "dft", "known_error": "Its classing of a given order agreed with a second analysis for all 137 antiferromagnets in our tests, so it is as sure as the calculated order and structure."}, "notes": ["The values leave out spin–orbit coupling.", "The remaining notes are on the crystal's structure and ground state.", "In our tests on oxides, the gap in r²SCAN with a U missed measured ones by 0.5 eV on average, and was about as often too wide as too narrow.", "r²SCAN+U can choose the wrong magnetic order, or give one to a crystal that really has none."], "caution": "The crystal's structure or ground state is in some doubt; see the notes after the results.", "values": {"is_altermagnet": false, "largest_spin_moment_within_a_sphere_μB": 3.32}, "structure": {"cell": {"a": 4.653, "b": 5.695, "c": 4.977, "beta": 92.21}, "sites": [["Mn", "2e", 0, 0.1575, 0.25], ["Ta", "2f", 0.5, 0.6681, 0.25], ["O", "4g", 0.2277, 0.124, 0.5714], ["O", "4g", 0.2779, 0.3866, 0.072]], "relaxed_in": "r²SCAN+U (U = 1.7 eV on Mn)", "starting_structure": "a calculated one from the Alexandria database"}, "ground_state": {"method": "r²SCAN+U", "program": "dft", "energy_above_hull_meV_per_atom": 8, "magnetic_order": "antiferromagnetic"}, "notes_on_the_results": {"notes": ["In the calculated order, spins are opposed in all of the Mn–Mn pairs at 3.07 Å. The real crystal's pattern can be another.", "It isn't an altermagnet, since a translation takes one spin's atoms to the other's, which makes the two spins' bands the same at every k-point. None of the orders that were searched is one.", "The remaining notes are on the crystal's structure and ground state.", "The crystal lies 8 meV per atom above another structure of this formula, one from the Materials Project in space group P-1."]}}